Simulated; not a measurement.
{"formula": "Ba5Ca4Mg2", "space_group": "Pbam", "property": "Bader charges", "method": {"name": "r²SCAN, with Bader's analysis of the density", "program": "our DFT code", "known_error": "In our tests on over 100 crystals, our DFT code's and VASP's mean charges of an element differed by 0.01 e in the median, and by about 0.3 e at most, in perchlorates, where our DFT code's match a calculation with all the electrons."}, "notes": ["Sites are numbered by element in the order of the structure's list, and are given only where an element's atoms differ by 0.05 e or more.", "A range is over the atoms of one site, which the magnetic order or its distortion makes unlike.", "A Bader charge is not an oxidation state: in a salt it's usually smaller, and in an alloy it also counts how the atoms share the space.", "Our own script averages the atoms' charges, and gives any maximum of the density on a bond between two like atoms of a non-metal or metalloid to those atoms.", "Electrons between the atoms, as in an electride, count as an atom's unless the density has a maximum there."], "caution": "The crystal's structure or ground state is in some doubt; see the notes after the results.", "values": {"mean_charges_e": {"Ba": 0.71, "Ca": -0.16, "Mg": -1.44}, "charges_of_unlike_sites_e": {"Ba1": 0.53, "Ba2": 0.72, "Ba3": 0.78, "Ca1": {"from": -0.17, "to": -0.06}, "Ca2": {"from": -0.25, "to": -0.17}}, "mean_basin_volumes_Å3": {"Ba": 44.0, "Ca": 53.6, "Mg": 58.3}}, "structure": {"cell": {"a": 10.877, "b": 23.557, "c": 4.301}, "sites": [["Ba", "2a", 0, 0, 0], ["Ba", "4g", 0.1291, 0.4229, 0], ["Ba", "4g", 0.2251, 0.2313, 0], ["Ca", "4h", 0.0585, 0.8473, 0.5], ["Ca", "4h", 0.2151, 0.5797, 0.5], ["Mg", "4h", -0.0056, 0.3056, 0.5]], "relaxed_in": "r²SCAN", "starting_structure": "a calculated one from the Alexandria database"}, "ground_state": {"method": "r²SCAN", "program": "our DFT code", "energy_above_hull_meV_per_atom": 38, "magnetic_order": "ferromagnetic", "kind_of_order_is_decided_in_this_method": false}, "notes_on_the_results": {"notes": ["The remaining notes are on the crystal's structure and ground state.", "The magnetic order is undecided, since a rougher run with opposed spins, which are slight within the atomic spheres, ended near or below parallel spins and wasn't followed up. DFT often gives a metal weak moments that the real one lacks, so this one's may not be real.", "In its magnetic order, a distortion strains the crystal by up to 0.3% and shifts atoms by up to 0.02 Å, which is averaged out in the structure that is given."]}, "run_times": {"this_property": ["Our DFT code, r²SCAN single point with Bader charges, with its SCF unconverged (22 atoms, 96 k-points, spin-polarised): 13 min on 16 vCPUs (AMD EPYC).", "Our DFT code, r²SCAN single point with Bader charges (22 atoms, 96 k-points, spin-polarised): 21 min on 32 vCPUs (AMD EPYC).", "Together these used 15 vCPU-hours."]}}